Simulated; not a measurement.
{"formula": "Cu3TaTeS3", "space_group": "R3m", "property": "second-order optical susceptibility", "method": {"name": "r²SCAN perturbation theory to third order, for the electrons at low frequency with the ions held", "program": "The DFT code, with our own scripts for the figures over directions", "known_error": "In our tests on 17 crystals with gaps over 1.5 eV in r²SCAN, a main entry was typically 15% from the one measured with infrared light and at worst 3 times it, in NaNO₂, and small entries were far rougher."}, "notes": ["The response has local fields but no excitons, and keeps r²SCAN's own gap, which is about 1.8 eV on its k-mesh, though a mesh can miss the band edges.", "d is half of χ⁽²⁾, in Voigt's notation with x along a and z along c. Symmetry, and Kleinman's at low frequency, gives the entries that aren't listed, and all change sign in the inverted crystal.", "A powder's d is Kurtz and Perry's root mean square over orientations, which ignores phase matching. The largest d is a size, without its sign.", "Copper's filled 3d levels lie too high in r²SCAN, which often makes the gap far too narrow, so the electrons' response may be several times too large.", "The values leave out spin–orbit coupling.", "The remaining notes are on the crystal's structure and ground state.", "r²SCAN puts Cu's and Ag's filled d levels too high, so such a compound's gap is typically 0.6 to 1.1 eV too narrow, and can close."], "structure": {"cell": {"a": 8.073, "c": 9.37}, "sites": [["Cu", "9b", 0.1631, 0.8369, 0], ["Ta", "3a", 0, 0, 0.1708], ["Te", "3a", 0, 0, 0.4526], ["S", "9b", 0.1788, 0.8212, 0.7524]], "relaxed_in": "r²SCAN", "starting_structure": "a calculated one, made by putting other elements into a structure from the Materials Project or the Crystallography Open Database and relaxing it with the learned potential PET-OMat"}, "values": {"powder_d_pm_per_V": 11.6, "largest_d_with_pump_and_harmonic_polarised_alike_pm_per_V": 13.2, "light_polarised_for_that_d": "along c", "d_pm_per_V": {"d33": 13.2, "d31": -12.2, "d22": -1.21}, "refractive_indices_for_light_polarised": {"across c": 2.542, "along c": 2.579}, "miller_ratio_pm_per_V": 0.069}, "ground_state": {"method": "r²SCAN", "program": "dft", "energy_above_hull_meV_per_atom": 0, "magnetic_order": "none"}, "notes_on_the_results": {"notes": ["Miller's ratio is the powder's d over the cube of the mean linear susceptibility. The run bounds its own numerical error at 0.01 pm/V in an entry of d."]}, "run_times": {"this_property": ["r²SCAN DFPT Raman tensors and χ⁽²⁾ with their ground state (8 atoms, 4×4×4 k-mesh, 6×6×6 k-mesh for the density and further k-points of its own for the field's response): 59 s on 16 vCPUs (AMD EPYC)."]}}